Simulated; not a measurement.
{"formula": "ScZrRhCu", "space_group": "F-43m", "property": "optical response and colour of a metal", "method": {"name": "r²SCAN", "program": "dft", "known_error": "In our tests on 21 metals, its reflectance near 633 nm missed the measured one by 4 percentage points in the median, but by 19 to 28 in copper, TiN and AuAl₂, and in an earlier test by 38 in VN."}, "notes": ["The spectrum is that of independent particles, without local fields or spin–orbit coupling. The free electrons' damping isn't calculated, but taken as 0.1 eV. The transitions between bands are smeared by 0.1 eV, and their lifetimes, which would smooth peaks and dips, are left out.", "A reflectance is a flat surface's at normal incidence, and the colour is that of its mirror reflection in daylight. They and ε are means over polarisations. The film is free-standing and has that mean ε, and the sunlight is AM1.5G. The sphere is far smaller than the wavelength, and a value for a range is a mean over photon energy. The dip is the lowest clear local minimum from 390 to 750 nm, and its place is only rough.", "r²SCAN puts the filled d bands of Cu too high, so any transitions from them begin too low, in a true metal by some tenths of an eV.", "The lowest plasmon is taken as the first energy at which ε₁ rises through zero with an ε₂ under 2, or under 5 if that zero is sharp. The strongest peak of energy loss can lie far higher. Over 8 eV ε₁ often grazes zero, so the plasmon can be many eV wide, and another zero could have counted. Its energy hasn't been tested against measurement."], "values": {"unscreened_plasma_energy_of_free_electrons_eV": 4.54, "lowest_plasmon_eV": 13.2, "interband_onset_eV": null, "reflectance_percent": {"450 nm": 30, "550 nm": 43, "633 nm": 48, "650 nm": 48}, "permittivity_at_633_nm": {"ε1": -1.6, "ε2": 11}, "dip_in_reflectance": {"wavelength_nm": 460, "reflectance_percent": 29}, "interband_ε2": {"0.5 eV": 98, "0.75 eV": 62, "1 eV": 31, "1.25 eV": 15, "1.5 eV": 11, "2 eV": 11, "3 eV": 11, "5 eV": 14}, "plasmonic_quality_−ε1/ε2_at_633_nm": 0.14, "colour_CIELAB": {"L*": 72, "a*": 0, "b*": 15, "C*": 15}, "sunlight_absorbed_by_an_opaque_piece_percent": 42, "daylight_through_a_10_nm_film_percent": 41, "absorption_of_a_small_sphere_in_water_um2_per_um3": {"400 to 700 nm": 20, "700 to 1350 nm": 7.4}, "mean_interband_ε2_from_800_to_2500_nm": 40}, "structure": {"cell": {"a": 6.503}, "sites": [["Sc", "4a", 0, 0, 0], ["Zr", "4b", 0.5, 0.5, 0.5], ["Rh", "4c", 0.25, 0.25, 0.25], ["Cu", "4d", 0.75, 0.75, 0.75]], "relaxed_in": "r²SCAN", "starting_structure": "a calculated one from the Alexandria database"}, "ground_state": {"method": "r²SCAN", "program": "dft", "energy_above_hull_meV_per_atom": 58, "magnetic_order": "none"}, "notes_on_the_results": {"notes": ["The mean ε₁ first rises through zero at 2.43 eV, but with an ε₂ of 8.3 that is too damped to count as a plasmon. The lowest zero that is sharp, or has little loss, is the plasmon at 13.20 eV.", "Up to 8 eV, the mean ε₂ of the transitions between bands has a local peak of 16 at 4.2 eV. It is already over 1 at 0.3 eV, the lowest energy that is looked at, so no onset is given. A clear window, in which it stays under 1 just above the plasmon, is looked for only where the plasmon lies under 5 eV.", "Between 0.5 and 5 eV, a small sphere of it in water absorbs with its most prominent peak at 2.47 eV, where its cross-section for each volume is 27 μm² per μm³ and ε is 0.45 + 7.8i. By 5 eV that cross-section has risen further, to 38. The sphere's plasmon needs ε₁ near −3.5 and a small ε₂."]}, "run_times": {"this_property": ["r²SCAN single point with independent-particle optics (4 atoms, 1,024 k-points, 67 bands, k·p interpolation between the k-points): 26 s on 4 vCPUs (AMD EPYC)."]}}